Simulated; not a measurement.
{"formula": "Tl3Mg2USe6", "space_group": "C2/m", "property": "magnetic ordering temperature, exchange couplings and magnons", "method": {"name": "r²SCAN+rVV10 fit to collinear orders' energies, with a classical Monte Carlo", "program": "The DFT code and UppASD 6.0.2", "known_error": "Our tests had too few crystals with such spins to give its error."}, "notes": ["The couplings are from the energies of collinear orders, with the relaxed crystal held. 10 runs were made, in cells of up to 24 atoms. The k-meshes have 16 to 20 points.", "The Curie–Weiss temperature is much rougher than an ordering temperature, and can have the wrong sign where couplings compete.", "With the same couplings, quantum spins S would have mean-field and Curie–Weiss temperatures (S + 1)/S times as large as these classical ones.", "The remaining notes are on the crystal's structure and ground state.", "A partly filled 5f shell has several states in r²SCAN, and a calculation can end in one that is up to 0.1 eV per atom above the lowest, with another gap and another ranking of the magnetic orders.", "The ground state's moments on uranium are the spins alone, without the orbital moments that spin–orbit coupling brings. The real moments on uranium, and their order, may be quite different, or they may vanish.", "r²SCAN puts the filled 5f levels of uranium too high and the empty ones too low, so the real gap may be much wider than r²SCAN's.", "r²SCAN+rVV10 can choose the wrong magnetic order, or give one to a crystal that really has none."], "caution": "Some of these results are doubtful; see the notes after them.", "values": {"neel_temperature_K": null}, "structure": {"cell": {"a": 6.9, "b": 11.954, "c": 8.041, "beta": 106.56}, "sites": [["Tl", "2a", 0, 0, 0], ["Tl", "4g", 0, 0.333, 0], ["Mg", "4h", 0, 0.1667, 0.5], ["U", "2d", 0, 0.5, 0.5], ["Se", "4i", 0.235, 0, 0.7008], ["Se", "8j", 0.2323, 0.3342, 0.6988]], "relaxed_in": "r²SCAN+rVV10", "starting_structure": "a calculated one from the Alexandria database"}, "ground_state": {"method": "r²SCAN+rVV10", "program": "dft", "energy_above_hull_meV_per_atom": 0, "magnetic_order": "antiferromagnetic"}, "notes_on_the_results": {"notes": ["The fit is too poor for any of the figures below to be given as a value. Such a misfit comes from couplings of more than two spins, from orbitals that are filled differently in different orders, or from longer couplings than could be fitted.", "They are fitted to E = −Σ J e·e over pairs of unit vectors, so a positive J favours parallel spins. There are 4 couplings, out to 9.0 Å, which take in those of longer bonds. Of the couplings, 3 are too small to tell from none, and taken as none. The fit misses the energies by 1.6 meV per spin, where those energies span 8.3 meV per spin. The spins are U 1.0 μB, as their shares of the net moment when all are parallel. Spin–orbit coupling is left out, and the functional describes the f moments of U badly, so what follows may be far from the truth.", "The chief couplings in meV, each with the first atom's number of such neighbours and how their spins lie: U–U −3.03 (2 at 8.98 Å, opposed).", "All of one atom's couplings add up to: U +6.07 meV. In such a sum each counts as positive where it favours this order. In the model, parallel spins lie 6.1 meV per spin above this order, with the structure held.", "In the model this order is stable against every small turn, so no spiral, canting or other order lies lower.", "In a classical Monte Carlo (UppASD) it orders at 0.79 K, against 23 K in mean field. Its couplings of over a twentieth of the strongest join the spins only into chains. The Monte Carlo's figure then rests on what little holds the order together, and on the shape of the sample that was simulated, so it isn't given as a value. Whether and where the real crystal orders would also depend on quantum fluctuations and on the anisotropy, which is left out. The Curie–Weiss temperature is −23 K for these classical spins.", "Magnons, by UppASD's linear spin-wave theory without anisotropy: their band is 12 meV wide, and long waves travel at 16 km/s in the fastest direction. The long waves' speed in the slowest direction couldn't be settled. But the long waves depend too much on distant couplings for that to be given as a value."]}, "run_times": {"this_property": ["r²SCAN+rVV10 single point, 10 runs (24 atoms, spin-polarised): from 15 s to 40 s (both of those: 18 k-points) on 16 vCPUs, summing to 3.7 min.", "UppASD, classical Heisenberg Monte Carlo temperature scan with the model's ground state and spin waves (2 spins and 2 couplings per cell, supercells of some thousands of spins): 16 s on 16 vCPUs (Intel Xeon).", "Together these used 64 vCPU-minutes."]}}